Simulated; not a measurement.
{"formula": "Rh2Pt", "space_group": "Pnma", "property": "Bader charges", "method": {"name": "r²SCAN, with Bader's analysis of the density", "program": "our DFT code", "known_error": "In our tests on over 100 crystals, our DFT code's and VASP's mean charges of an element differed by 0.01 e in the median, and by about 0.3 e at most, in perchlorates, where our DFT code's match a calculation with all the electrons."}, "notes": ["A Bader charge is not an oxidation state: in a salt it's usually smaller, and in an alloy it also counts how the atoms share the space.", "Our own script averages the atoms' charges, and gives any maximum of the density on a bond between two like atoms of a non-metal or metalloid to those atoms.", "Electrons between the atoms, as in an electride, count as an atom's unless the density has a maximum there.", "The values leave out spin–orbit coupling."], "structure": {"cell": {"a": 5.442, "b": 3.846, "c": 8.161}, "sites": [["Rh", "4c", 0.1236, 0.25, 0.0826], ["Rh", "4c", 0.1244, 0.25, 0.7528], ["Pt", "4c", 0.1264, 0.25, 0.4147]], "relaxed_in": "r²SCAN", "starting_structure": "a calculated one from the Open Quantum Materials Database"}, "values": {"mean_charges_e": {"Rh": 0.13, "Pt": -0.25}, "mean_basin_volumes_Å3": {"Rh": 13.5, "Pt": 15.6}}, "ground_state": {"method": "r²SCAN", "program": "our DFT code", "energy_above_hull_meV_per_atom": 3, "magnetic_order": "none"}, "run_times": {"this_property": ["Our DFT code, r²SCAN single point with Bader charges (12 atoms, 528 k-points): 50 s on 4 vCPUs (AMD EPYC)."]}}